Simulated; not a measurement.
{"formula": "Zr5CuBi3", "space_group": "P6_3/mcm", "property": "surface energy and work function", "of": {"face": "(1 0 -1 0)", "termination": "Bi, with Zr at 0.40 Å beneath it as cut"}, "method": {"name": "r²SCAN on a slab", "program": "dft", "known_error": "In our r²SCAN tests, work functions were 0.2 eV too low on average and up to 0.7 (37 faces of 16 crystals), and five elements' mean surface energies within 21% of measurement; compounds' are untested."}, "notes": ["The surface stress is rough: in our test on one face of a metal, it went from 0.8 to 1.9 N/m with the mesh and the thickness.", "The cut breaks 23.1 Zr–Bi (3.10 to 3.12 Å) and 15.4 Zr–Zr (3.62 Å) bonds per nm², for the two new faces together.", "The slab is bare and stoichiometric. A learned potential (PET-OMat) chose its cut and starting positions, from which r²SCAN relaxed it. A reconstruction may have been missed, and no other thickness was tried.", "The values leave out spin–orbit coupling."], "structure": {"cell": {"a": 8.778, "c": 5.907}, "sites": [["Zr", "4d", "1/3", "2/3", 0], ["Zr", "6g", 0.2582, 0, 0.25], ["Cu", "2b", 0, 0, 0], ["Bi", "6g", 0.6137, 0, 0.25]], "relaxed_in": "r²SCAN", "starting_structure": "a measured one from the Crystallography Open Database", "slab": {"atoms": 36, "thickness_A": 15.2, "surface_cell": {"a": 5.91, "b": 8.78, "gamma": 90.0}}}, "values": {"surface_energy_J_per_m2": 1.03, "work_function_eV": 4.01, "tensile_surface_stress_averaged_over_directions_N_per_m": 2.5, "outer_atoms_move_out_from_slab_middle_A": {"Bi": 0.18}}, "ground_state": {"method": "r²SCAN", "program": "dft", "energy_above_hull_meV_per_atom": 0, "magnetic_order": "none"}, "run_times": {"this_property": ["The learned potential PET-OMat, first guess at the structure, which DFT may not use (18 atoms): 12 s on 4 vCPUs (AMD EPYC).", "The learned potential PET-OMat, screening and relaxations of candidate slabs, 4 runs: from 44 s (at most 112 atoms, 1 face) to 3.1 min (at most 112 atoms, 11 faces) on 16 vCPUs, summing to 6.0 min.", "r²SCAN relaxation in a fixed cell, 6 runs (cell with vacuum): from 44 s (36 atoms, 35 k-points, 4 steps) to 3.4 min (72 atoms, 15 k-points, 6 steps) on 16 vCPUs (AMD EPYC), summing to 7.8 min.", "r²SCAN single point, 10 runs: from 17 s (18 atoms, 539 k-points) to 2.7 min (72 atoms, 28 k-points, cell with vacuum) on 16 vCPUs (AMD EPYC), summing to 12 min.", "Together these used 6.8 vCPU-hours.", "These runs were for 6 cuts of its faces together."]}}